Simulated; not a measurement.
{"formula": "BaMg2AuIn", "space_group": "I4mm", "property": "Bader charges", "method": {"name": "r²SCAN, with Bader's analysis of the density", "program": "our DFT code", "known_error": "In our tests on over 100 crystals, our DFT code's and VASP's mean charges of an element differed by 0.01 e in the median, and by about 0.3 e at most, in perchlorates, where our DFT code's match a calculation with all the electrons."}, "notes": ["A Bader charge is not an oxidation state: in a salt it's usually smaller, and in an alloy it also counts how the atoms share the space.", "Our own script averages the atoms' charges, and gives any maximum of the density on a bond between two like atoms of a non-metal or metalloid to those atoms.", "Electrons between the atoms, as in an electride, count as an atom's unless the density has a maximum there.", "The values leave out spin–orbit coupling."], "values": {"mean_charges_e": {"Ba": 1.24, "Mg": 1.34, "Au": -2.23, "In": -1.68}, "mean_basin_volumes_Å3": {"Ba": 29.1, "Mg": 9.7, "Au": 44.2, "In": 45.4}}, "structure": {"cell": {"a": 4.7, "c": 12.497}, "sites": [["Ba", "2a", 0, 0, 0], ["Mg", "4b", 0, 0.5, 0.2393], ["Au", "2a", 0, 0, 0.6173], ["In", "2a", 0, 0, 0.3872]], "relaxed_in": "r²SCAN", "starting_structure": "a calculated one from the Open Quantum Materials Database"}, "ground_state": {"method": "r²SCAN", "program": "our DFT code", "energy_above_hull_meV_per_atom": 65, "magnetic_order": "none"}, "run_times": {"this_property": ["Our DFT code, r²SCAN single point with Bader charges (5 atoms, 800 k-points): 20 s on 4 vCPUs (AMD EPYC)."]}}